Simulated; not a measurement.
{"formula": "Ca2YRuO6", "space_group": "Pc", "property": "band gap and magnetic moments under pressure", "method": {"name": "r²SCAN, from cells of slightly less and more volume with the shape and atoms relaxed, at 0 K", "program": "dft", "known_error": "In our tests of r²SCAN on nine mostly stiff crystals without moments, the gap's dE/d ln V was on average 1.0 eV from the measured one and its dE/dP 7 meV per GPa, though a soft crystal's error per GPa can be many times that, and those tests say nothing of a magnet's slopes."}, "notes": ["The remaining notes are on the crystal's structure and ground state.", "r²SCAN can choose the wrong magnetic order, or give one to a crystal that really has none."], "caution": "Some of these results are doubtful; see the notes after them.", "structure": {"cell": {"a": 5.469, "b": 5.807, "c": 9.655, "beta": 124.6}, "sites": [["Ca", "2a", 0, 0.1899, 0], ["Ca", "2a", 0.2642, 0.2419, 0.746], ["Y", "2a", 0.5301, 0.318, 0.4901], ["Ru", "2a", 0.7632, 0.2495, 0.2459], ["O", "2a", 0.1267, 0.1922, 0.4729], ["O", "2a", 0.4179, 0.3137, 0.0184], ["O", "2a", 0.5272, 0.0804, 0.3049], ["O", "2a", 0.662, 0.4758, 0.8226], ["O", "2a", 0.8441, 0.0392, 0.6699], ["O", "2a", 0.9942, 0.4343, 0.1924]], "relaxed_in": "r²SCAN", "starting_structure": "a guess, made by putting other elements into another crystal's structure, and relaxing or resizing it with learned potentials"}, "values": {"gap_slope_with_pressure_meV_per_GPa": -4.8, "gap_slope_with_log_volume_eV": 0.69, "least_direct_gap_slope_with_log_volume_eV": 0.71, "log_moment_slope_with_log_volume": 0.09, "hydrostatic_bulk_modulus_GPa": 143}, "ground_state": {"method": "r²SCAN", "program": "dft", "energy_above_hull_meV_per_atom": 13, "band_gap_eV": 1.57, "magnetic_order": "antiferromagnetic"}, "notes_on_the_results": {"notes": ["With 2% less and more volume (steps of 0.02 in ln V), and the shape and atoms relaxed, in the same magnetic order, the pressure changes by +2.99 and −2.73 GPa, which is a bulk modulus of 143 GPa. Each 1% of volume changes a by 0.34%, b by 0.22% and c by 0.37%, and the angles too.", "The r²SCAN gap changes by −15 meV when squeezed and by +13 meV when stretched, so dE/d ln V is 0.69 eV and dE/dP is −4.8 meV per GPa.", "The least direct gap changes by −15 meV when squeezed and by +14 meV when stretched, so its dE/d ln V is 0.71 eV and its dE/dP is −5.0 meV per GPa.", "The integral of the spin density's size, which is 0.31 μB per atom, changes by −0.19% when squeezed and by +0.19% when stretched, so d ln m/d ln V is 0.09.", "A slope of under 1 eV in the volume is within the method's error, so even its sign is unsure.", "The remaining notes are on the crystal's structure and ground state.", "Without a U, the gap in r²SCAN of a compound with moments on an open d shell can be several times too narrow.", "The ground state leaves out spin–orbit coupling, which is strong on Ru, and can change or remove the moments, and with them the order and any gap."]}, "run_times": {"this_property": ["r²SCAN relaxation in a fixed cell, 9 runs (40 atoms, 75 k-points, spin-polarised): from 81 s (1 step) to 2.8 min (5 steps) on 16 vCPUs (AMD EPYC), summing to 19 min.", "r²SCAN single point with band energies, 3 runs (40 atoms, 75 k-points, bands at 40 k-points, spin-polarised): 80 s to 1.9 min each on 16 vCPUs (AMD EPYC), summing to 4.7 min.", "Together these used 6.3 vCPU-hours."]}}